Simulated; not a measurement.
{"formula": "K2ZnSn2Se6", "space_group": "P4/ncc", "property": "relaxed structure and ground state", "method": {"name": "BEEF-vdW", "program": "VASP 6.6.1", "in_general": "The crystal is relaxed with density functional theory in VASP, a plane-wave PAW code, using BEEF-vdW, a nonlocal van der Waals functional that was trained on molecules, solids and surfaces, with spin. DFT starts from a learned potential's guess (PET-MAD or PET-OMat) where that lies near the starting structure, and from the starting structure too where the guess goes far. A few collinear magnetic orders are tried wherever a moment survives, and the relaxation keeps the starting symmetry unless such an order lowers it. All this is at 0 K, for perfectly ordered crystals, without zero-point energy, spin–orbit coupling or a Hubbard U. VASP gives the energies, forces and stresses, and our own optimiser moves the atoms and the cell, with the stress corrected for the finite cutoff."}, "values": {"volume_Å3_per_atom": 32.73, "density_g_per_cm3": 3.94, "formation_energy_eV_per_atom": -0.754, "band_gap_eV": 1.54, "least_direct_gap_eV": 1.58, "magnetic_order": "none"}, "structure": {"origin_choice": 2, "cell": {"a": 8.482, "c": 20.017}, "sites": [["K", "4c", 0.25, 0.25, 0.0289], ["K", "4c", 0.25, 0.25, 0.323], ["Zn", "4b", 0.75, 0.25, 0], ["Sn", "8e", 0.75, 0.25, 0.1615], ["Se", "8f", 0.0881, 0.9119, 0.25], ["Se", "16g", 0.074, 0.5975, 0.0812]], "relaxed_in": "BEEF-vdW", "starting_structure": "a measured one from the Crystallography Open Database", "before_relaxation": {"space_group": "P4/ncc", "origin_choice": 2, "cell": {"a": 8.151, "c": 19.57}, "sites": [["K", "4c", 0.25, 0.25, 0.0252], ["K", "4c", 0.25, 0.25, 0.3234], ["Zn", "4b", 0.75, 0.25, 0], ["Sn", "8e", 0.75, 0.25, 0.1617], ["Se", "8f", 0.0853, 0.9147, 0.25], ["Se", "16g", 0.0711, 0.5924, 0.0815]]}}, "measured": ["Measured at an unlisted temperature: a = 8.151 Å and c = 19.570 Å (Zhou et al., Dalton Transactions, 2016; COD 7038846). The relaxed volume is 10.8% larger. In the measured cell, the relaxed fractional coordinates put every atom within 0.08 Å of its measured place."], "notes_on_the_results": {"notes": ["Relaxed K₂ZnSn₂Se₆: space group P4/ncc, 44 atoms in the primitive cell, 32.73 Å³ per atom, 3.94 g/cm³", "Neighbours: K1 has 8 Se (4 at 3.47 and 4 at 3.75 Å). K2 has 8 Se (4 at 3.50 and 4 at 3.59 Å). Zn has 4 Se at 2.56 Å [ZnSe₄ tetrahedron, angles 101 to 114°]. Sn has 4 Se (2 at 2.55 and 2 at 2.63 Å) [SnSe₄ tetrahedron, angles 95 to 118°]. Se1 has 2 Sn at 2.63 Å (85° apart) and 2 K at 3.50 Å. Se2 has 1 Sn at 2.55 Å, 1 Zn at 2.56 Å (Sn–Se–Zn 79°) and 3 K (1 at 3.47, 1 at 3.59 and 1 at 3.75 Å). The shortest Zn–Sn distance is 3.23 Å and Sn–Sn 3.54 Å.", "Formation energy: −0.754 eV per atom, from bcc K (space group Im-3m), hcp Zn (space group P6_3/mmc), grey Sn (space group Fd-3m) and trigonal Se (space group P3_121).", "Magnetism: no moments survive from a start with parallel spins.", "Band gap (BEEF-vdW): 1.54 eV, indirect, from a point near k = (0.25, 0.25, 0) to Γ. At their nearest, the two edges' k-points lie 0.26 Å⁻¹ apart. The least direct gap is 1.58 eV, at Γ. Here k is in the reciprocal axes of the conventional cell."]}, "run_times": {"this_calculation": ["The learned potential PET-MAD, first guess at the structure, which DFT may not use (44 atoms): 12 s on 4 vCPUs (Intel Xeon).", "VASP, BEEF-vdW single point, 2 runs (44 atoms): 7.4 min (9 k-points, spin-polarised, light settings) and 9.4 min (16 k-points) on 32 vCPUs (AMD EPYC).", "The learned potential PET-OMat, finite-difference Hessian to precondition DFT's relaxation (44 atoms): 8 s on 4 vCPUs (AMD EPYC).", "VASP, BEEF-vdW relaxation (44 atoms, 9 k-points, 3 steps): 13 min on 32 vCPUs (AMD EPYC).", "VASP, BEEF-vdW single point with band energies (44 atoms, 8 k-points, bands at 43 k-points): 67 min on 32 vCPUs (AMD EPYC).", "Together these used 52 vCPU-hours."]}}